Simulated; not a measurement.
{"formula": "CsK2In3Cl6", "space_group": "C2/m", "property": "relaxed structure and formation energy", "method": {"name": "r²SCAN+rVV10", "program": "dft"}, "notes": ["A learned potential took the relaxation's first steps, and DFT finished it. No distortion of lower symmetry was looked for, except any that an order of spins or orbitals brings, so the crystal may be unstable against one.", "The hull is built from a list of measured and predicted phases of these elements, in the same method. Most of those were relaxed by a learned potential and then loosely by DFT, which in a few left the potential's cell as it was.", "A label such as In1 counts that element's sites, in the structure's order.", "The formation energy is relative to bcc Cs, bcc K, fcc In and Cl₂ molecules.", "Our list of phases has no other structure of this formula, so none was compared.", "The gap of a halide in r²SCAN+rVV10 is typically 25 to 35% too narrow, by our tests."], "structure": {"cell": {"a": 19.489, "b": 4.563, "c": 8.77, "beta": 94.07}, "sites": [["Cs", "2a", 0, 0, 0], ["K", "4i", 0.3255, 0, 0.6298], ["In", "2c", 0, 0, 0.5], ["In", "4i", 0.3368, 0, 0.1356], ["Cl", "4i", 0.1674, 0, 0.6222], ["Cl", "4i", 0.1958, 0, 0.1329], ["Cl", "4i", 0.4755, 0, 0.7246]], "relaxed_in": "r²SCAN+rVV10", "before_relaxation": {"source": "a calculated one from the Alexandria database", "space_group": "C2/m", "cell": {"a": 20.224, "b": 4.622, "c": 9.28, "beta": 101.76}, "sites": [["Cs", "2a", 0, 0, 0], ["K", "4i", 0.3307, 0, 0.6539], ["In", "2c", 0, 0, 0.5], ["In", "4i", 0.3281, 0, 0.1703], ["Cl", "4i", 0.1714, 0, 0.5936], ["Cl", "4i", 0.1806, 0, 0.1109], ["Cl", "4i", 0.4879, 0, 0.7257]]}}, "values": {"formation_energy_eV_per_atom": -1.601, "energy_above_hull_meV_per_atom": 97, "cohesive_energy_eV_per_atom": 3.14, "band_gap_eV": 2.74, "gap_is_direct": false, "least_direct_gap_eV": 3.04, "density_g_per_cm3": 3.28, "volume_Å3_per_atom": 32.41, "magnetic_order": "none", "dimensions_of_bonding": 3, "is_polar": false, "nearest_neighbours_Å": {"In–Cl": 2.75, "K–Cl": 2.98, "Cs–Cl": 3.33}, "neighbours": {"Cs": "6 Cl (4 at 3.33 and 2 at 3.91 Å)", "K": "6 Cl at 2.98 to 3.19 Å [KCl₆ octahedron, angles 80 to 96°]", "In1": "6 Cl (4 at 3.07 and 2 at 3.36 Å) [InCl₆ octahedron, angles 84 to 96°]", "In2": "5 Cl (1 at 2.75, 2 at 3.12 and 2 at 3.31 Å) [1 more Cl at 3.77 Å]", "Cl1": "3 K (1 at 3.08 and 2 at 3.19 Å) and 3 In (2 at 3.12 and 1 at 3.36 Å)", "Cl2": "3 In (1 at 2.75 and 2 at 3.31 Å), 2 K at 3.14 Å and 1 Cs at 3.91 Å", "Cl3": "1 K at 2.98 Å, 2 In at 3.07 Å and 2 Cs at 3.33 Å"}, "lowest_mixture_of_other_formulas": [{"formula": "K3InCl6", "space_group": "P2_1/c", "share_of_atoms": 0.417, "formation_energy_eV_per_atom": -2.017, "structure_is_from": "the Materials Project"}, {"formula": "Cs2KInCl6", "space_group": "Fm-3m", "share_of_atoms": 0.417, "formation_energy_eV_per_atom": -2.057, "structure_is_from": "the Materials Project"}, {"formula": "In", "share_of_atoms": 0.167}], "energy_above_that_mixture_meV_per_atom": 97}, "notes_on_the_results": {"notes": ["Through its 6 Cl, In1 shares edges with 2 In, and corners with 4 In (In–Cl–In 98°). Through its 5 Cl, In2 shares edges with 4 In, and corners with 2 In (In–Cl–In 98°). That count leaves out Cs and K.", "No moments survive from a start with parallel spins.", "The band gap is indirect, from the zone-boundary point k = (0.5, 0.5, −0.5) to the zone-boundary point k = (1, 0, −0.5). The least direct gap lies at the zone-boundary point k = (1, 0, −0.5). Here k is in the reciprocal axes of the conventional cell."], "on_the_method": {"known_error": "On compounds with a large volume per atom in our tests, it missed measured formation enthalpies by 0.06 eV per atom and volumes by 1.7% on average. Its competing phases and elements may have used any of our builds. Put on one zero, their energies agreed within 0.13 meV per atom in nine of ten, but about one magnetic run in fifty ended in another state."}}, "run_times": {"relaxation_and_ground_state": ["The learned potential PET-MAD, first guess at the structure, which DFT may not use (12 atoms): 11 s on 4 vCPUs (AMD EPYC).", "r²SCAN+rVV10 single point (12 atoms, 25 k-points, spin-polarised): 16 s on 4 vCPUs (Intel Xeon).", "r²SCAN+rVV10 relaxation, 3 runs (12 atoms): from 4 s (24 k-points, 2 steps) to 14 s (25 k-points, 10 steps) on 16 vCPUs (Intel Xeon), summing to 28 s.", "r²SCAN+rVV10 single point with band energies, 2 runs (12 atoms, 24 k-points): 6 s (bands at 27 k-points) and 12 s (bands at 80 k-points) on 16 vCPUs (Intel Xeon).", "Together these used 14 vCPU-minutes."]}}